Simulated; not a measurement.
{"formula": "LaSn2Ge", "space_group": "P4/mmm", "property": "optical response and colour of a metal", "method": {"name": "r²SCAN", "program": "dft", "known_error": "In our tests on 21 metals, its reflectance near 633 nm missed the measured one by 4 percentage points in the median, but by 19 to 28 in copper, TiN and AuAl₂, and in an earlier test by 38 in VN."}, "notes": ["The spectrum is that of independent particles, without local fields or spin–orbit coupling. The free electrons' damping isn't calculated, but taken as 0.1 eV. The transitions between bands are smeared by 0.1 eV, and their lifetimes, which would smooth peaks and dips, are left out.", "A reflectance is a flat surface's at normal incidence, and the colour is that of its mirror reflection in daylight. They and ε are means over polarisations. The film is free-standing and has that mean ε, and the sunlight is AM1.5G. The sphere is far smaller than the wavelength, and a value for a range is a mean over photon energy.", "r²SCAN misplaces the f levels of La, so the transitions from or to them are unreliable.", "The lowest plasmon is taken as the first energy at which ε₁ rises through zero with an ε₂ under 2, or under 5 if that zero is sharp. The strongest peak of energy loss can lie far higher. Over 8 eV ε₁ often grazes zero, so the plasmon can be many eV wide, and another zero could have counted. Its energy hasn't been tested against measurement.", "The remaining notes are on the crystal's structure and ground state.", "r²SCAN puts grey tin, the reference for Sn, about 0.1 eV per atom too far below white tin, the metal (against the real difference in Mehl et al., arXiv:2010.07168). So a metal's formation energy can be about 0.1 eV too high for each Sn atom, as our fit to measured intermetallics also finds, with a wide scatter. That changes its energy above the hull only where elemental Sn is a competing phase."], "structure": {"cell": {"a": 4.582, "c": 4.904}, "sites": [["La", "1a", 0, 0, 0], ["Sn", "2e", 0, 0.5, 0.5], ["Ge", "1c", 0.5, 0.5, 0]], "relaxed_in": "r²SCAN", "starting_structure": "a calculated one from the Alexandria database"}, "values": {"unscreened_plasma_energy_of_free_electrons_eV": 6.94, "least_unscreened_plasma_energy_over_polarisations_eV": 6.73, "polarisation_of_plasmon_and_onset": "none, as they are those of the mean ε", "lowest_plasmon_eV": 14.0, "interband_onset_eV": null, "reflectance_percent": {"450 nm": 67, "550 nm": 68, "633 nm": 70, "650 nm": 71}, "permittivity_at_633_nm": {"ε1": -15, "ε2": 21}, "interband_ε2": {"0.5 eV": 104, "0.75 eV": 67, "1 eV": 41, "1.25 eV": 29, "1.5 eV": 24, "2 eV": 20, "3 eV": 12, "5 eV": 6.0}, "plasmonic_quality_−ε1/ε2_at_633_nm": 0.7, "colour_CIELAB": {"L*": 86, "a*": 0, "b*": 1, "C*": 1}, "sunlight_absorbed_by_an_opaque_piece_percent": 25, "daylight_through_a_10_nm_film_percent": 19, "width_of_hyperbolic_range_eV": 0.0, "absorption_of_a_small_sphere_in_water_um2_per_um3": {"400 to 700 nm": 13, "700 to 1350 nm": 3.0}, "mean_interband_ε2_from_800_to_2500_nm": 48}, "ground_state": {"method": "r²SCAN", "program": "dft", "energy_above_hull_meV_per_atom": 80, "magnetic_order": "none"}, "notes_on_the_results": {"notes": ["The free electrons' plasma energy is 6.94 eV (6.7 across c and 7.3 along c). With the transitions between bands, the lowest plasmon lies at 14.00 eV, where the mean ε₁ rises through zero and ε₂, with the free electrons' part, is 0.23.", "The mean ε₂ of the transitions between bands is already over 1 at 0.3 eV, the lowest energy that is looked at, so no onset is given. A clear window, in which it stays under 1 just above the plasmon, is looked for only where the plasmon lies under 5 eV.", "At 633 nm, depending on the polarisation, it reflects 71% across c and 68% along c, a contrast of 3 points.", "The absorption of a small sphere of it in water has no strong, clear peak between 0.5 and 5 eV, but rises to 88 μm² per μm³ by 5 eV. The sphere's plasmon needs ε₁ near −3.5 and a small ε₂."]}, "run_times": {"this_property": ["r²SCAN single point with independent-particle optics (4 atoms, 588 k-points, 294-point k-mesh for the optics, 70 bands, k·p interpolation between the k-points): 37 s on 4 vCPUs (AMD EPYC)."]}}